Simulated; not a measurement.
{"formula": "Cs2Ge2Se5", "space_group": "C2/c", "property": "surface energy and band edges", "of": {"face": "(1 1 0)", "termination": "Se, with Cs at 0.58 Å beneath it as cut"}, "method": {"name": "r²SCAN+rVV10 on a slab, with HSE06 for the band edges that are marked so", "program": "dft", "known_error": "In our tests on ten faces, ionisation energies were on average 0.4 eV off in HSE06 and 0.8 in r²SCAN, and up to 1.1 and 1.7 too low (MgO), and seven faces' affinities 0.3 and 0.4 eV off on average, and up to 0.9 and 1.2; the surface energy is untested."}, "notes": ["The band edges are the crystal's own, and leave out the face's states in the gap.", "The cut breaks 14.5 Cs–Se (3.50 to 4.33 Å) bonds per nm², for the two new faces together.", "The slab is bare and stoichiometric. A learned potential (PET-OMat) chose its cut and starting positions, from which r²SCAN+rVV10 relaxed it, with its middle held. A reconstruction may have been missed.", "The remaining notes are on the crystal's structure and ground state.", "The gap in r²SCAN+rVV10 is typically 20 to 30% too narrow, by our tests."], "structure": {"cell": {"a": 16.296, "b": 16.477, "c": 9.784, "beta": 107.92}, "sites": [["Cs", "8f", 0.1342, 0.0703, 0.1366], ["Cs", "8f", 0.1528, 0.364, 0.3851], ["Ge", "8f", 0.0658, 0.2034, 0.6218], ["Ge", "8f", 0.108, 0.3701, 0.9046], ["Se", "4e", 0, 0.5451, 0.25], ["Se", "4e", 0, 0.8861, 0.25], ["Se", "8f", 0.0444, 0.2828, 0.0384], ["Se", "8f", 0.1157, 0.1282, 0.4705], ["Se", "8f", 0.177, 0.284, 0.7746], ["Se", "8f", 0.2105, 0.4442, 0.0642]], "relaxed_in": "r²SCAN+rVV10", "starting_structure": "a calculated one from the Open Quantum Materials Database", "slab": {"atoms": 72, "thickness_A": 22.6, "surface_cell": {"a": 9.78, "b": 11.59, "gamma": 77.5}}}, "values": {"surface_energy_J_per_m2": 0.24, "ionisation_energy_eV": 5.17, "electron_affinity_eV": 3.07, "ionisation_energy_hse06_eV": 5.51, "electron_affinity_hse06_eV": 2.82, "gap_at_face_eV": 1.96, "filled_surface_states_above_valence_top_eV": 0.14, "tensile_surface_stress_averaged_over_directions_N_per_m": 0.1, "outer_atoms_move_out_from_slab_middle_A": {"Se": 0.02}}, "ground_state": {"method": "r²SCAN+rVV10", "program": "dft", "energy_above_hull_meV_per_atom": 0, "magnetic_order": "none"}, "notes_on_the_results": {"notes": ["Another cut of this face gives 0.25 J/m²."]}, "run_times": {"this_property": ["The learned potential PET-OMat, first guess at the structure, which DFT may not use (36 atoms): 12 s on 4 vCPUs (AMD EPYC).", "The learned potential PET-OMat, screening and relaxations of candidate slabs, 4 runs: from 1.7 min (at most 128 atoms, 1 face) to 8.0 min (at most 128 atoms, 12 faces) on 16 vCPUs, summing to 16 min.", "r²SCAN+rVV10 relaxation in a fixed cell, 8 runs (cell with vacuum): from 35 s (72 atoms, 2 k-points, 6 steps) to 2.3 min (72 atoms, 4 k-points, 6 steps) on 16 vCPUs, summing to 11 min.", "r²SCAN+rVV10 single point, 15 runs: from 12 s (36 atoms, 4 k-points, cell with vacuum) to 2.4 min (108 atoms, 6 k-points, cell with vacuum) on 16 vCPUs, summing to 12 min.", "r²SCAN+rVV10 single point with band energies, 6 runs: from 15 s (36 atoms, 9 k-points, bands at 1 k-point) to 3.1 min (108 atoms, 6 k-points, bands at 12 k-points, cell with vacuum) on 16 vCPUs, summing to 9.5 min.", "HSE06 single point with band energies (36 atoms, 3 k-points, bands at 3 k-points): 65 s on 32 vCPUs (Intel Xeon).", "HSE06 single point, 4 runs (cell with vacuum): from 98 s to 3.6 min (both of those: 36 atoms, 4 k-points) on 16 vCPUs, summing to 10 min.", "Together these used 16 vCPU-hours.", "These runs were for 4 cuts of its faces together."]}}